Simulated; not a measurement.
{"formula": "CuRh(SO4)2", "space_group": "C2/m", "property": "magnetic ground state among collinear orders", "method": {"name": "r²SCAN", "program": "dft", "known_error": "On oxides and halides that come out as metals without a U in our tests, it told rightly whether a magnet has a net moment or is an antiferromagnet in 25 of 44, and gave moments to 32 of 38 that have no magnetic order. Its competing phases and elements may have used one too. Put on one zero, their energies agreed within 0.13 meV per atom in nine of ten, but about one magnetic run in fifty ended in another state."}, "notes": ["The moments are spins alone, and a site's is that within a sphere whose radius is about 0.4 of its atom's shortest bond.", "The polarisation is averaged over about 0.1 eV, and is negative since it favours the spin of the negative moments.", "r²SCAN binds monovalent Cu in oxides too weakly against divalent Cu and the metal, by about 0.1 eV for each Cu atom in our test against measurement. So it makes Cu₂O unstable against CuO and Cu, though the real one is stable.", "Without a U, r²SCAN can turn an insulating oxide or halide with moments into a metal.", "r²SCAN can give a metal moments that are too large, or that the real one lacks, and can choose the wrong order."], "caution": "Some of these results are doubtful; see the notes after them.", "structure": {"cell": {"a": 7.917, "b": 5.244, "c": 6.67, "beta": 92.64}, "sites": [["Cu", "2a", 0, 0, 0], ["Rh", "2c", 0, 0, 0.5], ["S", "4i", 0.3461, 0, 0.2664], ["O", "4i", 0.241, 0, 0.0817], ["O", "4i", 0.2524, 0, 0.4526], ["O", "8j", 0.0417, 0.268, 0.7323]], "relaxed_in": "r²SCAN", "starting_structure": "a calculated one, made by putting other elements into a structure from the Materials Project or the Crystallography Open Database and relaxing it with the learned potential PET-OMat"}, "values": {"magnetic_order": "ferrimagnetic", "kind_of_order_is_decided_in_this_method": false, "net_moment_μB_per_formula_unit": 0.0, "site_moments_μB": {"Cu": 0.3, "Rh": -0.27}, "spin_polarisation_at_fermi_level_percent": -100, "whole_band_gap_of_the_insulating_spin_eV": 1.43, "list_of_orders": [{"order": "the ground state's order (spins opposed in all of the Cu–Rh pairs at 3.34 Å, none of the Cu–Cu pairs at 4.75 Å and none at 6.67 Å)", "energy_meV_per_magnetic_atom": 0}, {"order": "spins opposed in none of the Cu–Rh pairs at 3.34 Å, all of the Cu–Cu pairs at 4.75 Å and none at 6.67 Å", "energy_meV_per_magnetic_atom": 0.9}, {"order": "spins opposed in half of the Cu–Rh pairs at 3.34 Å, none of the Cu–Cu pairs at 4.75 Å and all at 6.67 Å", "energy_meV_per_magnetic_atom": 13.3}]}, "ground_state": {"method": "r²SCAN", "program": "dft", "energy_above_hull_meV_per_atom": 40}, "notes_on_the_results": {"notes": ["Another order lies about as low in the rougher runs, and the net moment is small, so the kind of order isn't decided.", "By their coarse meshes of k-points, the list's energies can be several meV off.", "Spins are opposed in all of the Cu–Rh pairs at 3.34 Å and in none of the Cu–Cu pairs at 4.75 Å.", "This is the lowest state found from 15 collinear starts. The list's distances and energies, per Cu or Rh atom, are from rougher runs with fewer k-points, on the structure relaxed from parallel spins. Some spins of a parallel start turned over by themselves, so there is no relaxed parallel state to compare with. The list leaves out further states, from +13.6 up.", "It is a half-metal, with its gap in the spin of the positive moments."]}}